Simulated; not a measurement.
{"formula": "Rb3Cu2Cl7", "space_group": "Ccce", "property": "electric field gradients and quadrupole couplings", "method": {"name": "r²SCAN+U+rVV10 (U = 3 eV on Cu)", "program": "dft", "known_error": "In our tests on 74 crystals, none a known magnet or with a U, 83 quadrupole couplings lay typically 10% from the measured ones, but small ones can be far off, and in four salts with nearly degenerate d orbitals Fe's Mössbauer splittings were mostly 1.6 to 3 times too large."}, "notes": ["The gradients are for atoms at rest. Vzz is the tensor's principal value of largest size. A coupling is the size of eQVzz/h, for the isotope's tabulated quadrupole moment Q (Stone, IAEA, INDC(NDS)-0833, 2021). A site's number counts its element's sites in the structure's order.", "The gradients are those of the magnetic state, whose order, uneven filling of the orbitals or slight distortion can give a site a gradient or an asymmetry that the structure's symmetry forbids. Where it makes a site's atoms differ, the largest is given. An NQR line leaves out the hyperfine field of that order, which would split it.", "The remaining notes are on the crystal's structure and ground state.", "In our tests on five chlorides and bromides, the gap in r²SCAN with a U was up to 1.5 eV too narrow.", "r²SCAN+U+rVV10 can choose the wrong magnetic order, or give one to a crystal that really has none."], "caution": "The crystal's structure or ground state is in some doubt; see the notes after the results.", "values": {"sites": {"Rb1": {"Vzz_1e21_V_per_m2": 0.3, "asymmetry": 0.0, "isotope": "87Rb", "quadrupole_coupling_size_MHz": 0.968, "highest_NQR_line_MHz": 0.484}, "Rb2": {"Vzz_1e21_V_per_m2": -0.63, "asymmetry": 0.03, "isotope": "87Rb", "quadrupole_coupling_size_MHz": 2.04, "highest_NQR_line_MHz": 1.02}, "Cu": {"Vzz_1e21_V_per_m2": -12.1, "asymmetry": 0.02, "Vzz_axis": "at 90° to its shortest bond (to Cl)", "isotope": "63Cu", "quadrupole_coupling_size_MHz": 64.1, "highest_NQR_line_MHz": 32.1}, "Cl1": {"Vzz_1e21_V_per_m2": 22.3, "asymmetry": 0.0, "isotope": "35Cl", "quadrupole_coupling_size_MHz": 44.0, "highest_NQR_line_MHz": 22.0}, "Cl2": {"Vzz_1e21_V_per_m2": 12.1, "asymmetry": 0.16, "isotope": "35Cl", "quadrupole_coupling_size_MHz": 23.8, "highest_NQR_line_MHz": 12.0}, "Cl3": {"Vzz_1e21_V_per_m2": 15.6, "asymmetry": 0.16, "isotope": "35Cl", "quadrupole_coupling_size_MHz": 30.9, "highest_NQR_line_MHz": 15.5}}}, "structure": {"origin_choice": 2, "cell": {"a": 7.083, "b": 24.897, "c": 7.083}, "sites": [["Rb", "4a", 0, 0.25, 0.25], ["Rb", "8f", 0, 0.0705, 0.25], ["Cu", "8f", 0, 0.6539, 0.25], ["Cl", "4b", 0, 0.25, 0.75], ["Cl", "8f", 0, 0.56, 0.25], ["Cl", "16i", 0.2243, 0.1569, 0.5257]], "relaxed_in": "r²SCAN+U+rVV10 (U = 3 eV on Cu)", "starting_structure": "a measured one from the Crystallography Open Database"}, "ground_state": {"method": "r²SCAN+U+rVV10", "program": "dft", "energy_above_hull_meV_per_atom": 0, "magnetic_order": "antiferromagnetic"}, "notes_on_the_results": {"notes": ["Among the atoms of Cu, Vzz lies along 2 different directions.", "By Löwdin's projections, Cu's d orbitals hold 9.45 electrons, and dxy + dx²−y² − (dxz + dyz)/2 − dz² is −0.48, with z along the axis of Vzz. These counts move charge from anions to cations, so they compare only between sites with like neighbours, and to about 0.03 electron. A positive imbalance makes Vzz more positive, but uneven p orbitals, which aren't counted, often outweigh it.", "The remaining notes are on the crystal's structure and ground state.", "The electrons with a U may settle in several states, and this is the lowest that a search found in this cell."]}, "run_times": {"this_property": ["r²SCAN+U+rVV10 single point with electric field gradients (24 atoms, 64 k-points, spin-polarised): 79 s on 16 vCPUs (AMD EPYC).", "r²SCAN+U+rVV10 single point (24 atoms, 64 k-points, spin-polarised): 89 s on 16 vCPUs (AMD EPYC).", "Together these used 45 vCPU-minutes."]}}